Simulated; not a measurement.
{"formula": "CsAuCl3", "space_group": "I4/mmm", "property": "relaxed structure and ground state", "method": {"name": "HSEsol", "program": "dft", "in_general": "The crystal is relaxed with density functional theory in a plane-wave PAW code, using HSEsol, a hybrid of PBEsol with a quarter of exact exchange at short range, with spin. DFT starts from a learned potential's guess (PET-MAD or PET-OMat) where that lies near the starting structure, and from the starting structure too where the guess goes far. A few collinear magnetic orders are tried wherever a moment survives, and the relaxation keeps the starting symmetry unless such an order lowers it. All this is at 0 K, for perfectly ordered crystals, without zero-point energy, spin–orbit coupling, a Hubbard U or long-range dispersion forces. Here r²SCAN relaxes each crystal first and searches its magnetic orders. HSEsol then relaxes it again on a coarser k-mesh, and its energy is corrected to the usual mesh by the change that r²SCAN shows between the two. In HSE06, where we tested it, that leaves an error of about 2 meV per atom in an insulator, and up to 20 in a metal. Where both functionals give a crystal no moments and a gap of over 0.15 eV, and r²SCAN shows that the coarser mesh displaces its structure, that is corrected in the same way.", "caveats": ["HSEsol keeps HSE06's screening length, which HSE06's authors chose partly by its agreement with 13 solids' measured band gaps, and this crystal may have been among them."]}, "values": {"volume_Å3_per_atom": 29.96, "density_g_per_cm3": 4.84, "formation_energy_eV_per_atom": -1.148, "band_gap_eV": 1.55, "least_direct_gap_eV": 1.57, "magnetic_order": "none"}, "structure": {"cell": {"a": 7.416, "c": 10.895}, "sites": [["Cs", "4d", 0, 0.5, 0.25], ["Au", "2a", 0, 0, 0], ["Au", "2b", 0, 0, 0.5], ["Cl", "4e", 0, 0, 0.2094], ["Cl", "8h", 0.2811, 0.2811, 0]], "relaxed_in": "HSEsol", "starting_structure": "a measured one from the Crystallography Open Database", "before_relaxation": {"space_group": "I4/mmm", "cell": {"a": 7.49, "c": 10.87}, "sites": [["Cs", "4d", 0, 0.5, 0.25], ["Au", "2a", 0, 0, 0], ["Au", "2b", 0, 0, 0.5], ["Cl", "4e", 0, 0, 0.212], ["Cl", "8h", 0.272, 0.272, 0]]}}, "measured": ["Measured at an unlisted temperature: a = 7.490 Å and c = 10.870 Å (Elliott and Pauling, Journal of the American Chemical Society, 1938; COD 1010201). Cells that old were often given in kX units, and so may be 0.2% too short. The relaxed volume is 1.7% smaller. In the measured cell, the relaxed fractional coordinates put every atom within 0.10 Å of its measured place."], "notes_on_the_results": {"notes": ["Relaxed CsAuCl₃: space group I4/mmm, 10 atoms in the primitive cell, 29.96 Å³ per atom, 4.84 g/cm³", "Neighbours: Cs has 12 Cl (4 at 3.73 and 8 at 3.79 Å) [CsCl₁₂ cuboctahedron]. Au1 has 6 Cl (2 at 2.28 and 4 at 2.95 Å, the nearest two 180° apart). Au2 has 6 Cl (4 at 2.30 and 2 at 3.17 Å) [AuCl₄ square]. Cl1 has 2 Au at 2.28 and 3.17 Å (180° apart) and 4 Cs at 3.73 Å. Cl2 has 2 Au at 2.30 and 2.95 Å (180° apart) and 4 Cs at 3.79 Å.", "Formation energy: −1.148 eV per atom, from bcc Cs (space group Im-3m), fcc Au (space group Fm-3m) and Cl₂ molecules.", "Magnetism: no moments.", "r²SCAN had relaxed the crystal to 30.56 Å³ per atom.", "Band gap (HSEsol): 1.55 eV, indirect, from a point near k = (0.4, 0, 0) to a point near k = (0.5, 0, 0). At their nearest, the two edges' k-points lie 0.08 Å⁻¹ apart. The least direct gap is 1.57 eV, at a point near k = (0.46, 0, 0). On this structure r²SCAN's gap is 1.01 eV, and its least direct gap is 1.03 eV. Here k is in the reciprocal axes of the conventional cell."]}, "run_times": {"this_calculation": ["r²SCAN single point, 4 runs (10 atoms): from 10 s (3×3×3 k-mesh, spin-polarised) to 20 s (128 k-points) on 4 vCPUs, summing to 53 s.", "r²SCAN relaxation (10 atoms, 3×3×3 k-mesh, 5 steps): 15 s on 4 vCPUs (Intel Xeon).", "HSEsol relaxation (10 atoms, 3×3×3 k-mesh, 4 steps): 51 s on 16 vCPUs (AMD EPYC).", "r²SCAN single point with band energies, 4 runs (10 atoms, 3×3×3 k-mesh): from 7 s (bands at 10 k-points) to 14 s (bands at 43 k-points) on 4 vCPUs (Intel Xeon), summing to 43 s.", "HSEsol single point with band energies (10 atoms, 75 k-points, bands at 6 k-points): 3.1 min on 16 vCPUs (Intel Xeon).", "Together these used 71 vCPU-minutes."]}}